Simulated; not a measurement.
{"formula": "YCrO4", "space_group": "I4_1/amd", "property": "relaxed structure and ground state", "method": {"name": "revPBE", "program": "dft", "in_general": "The crystal is relaxed with density functional theory in a plane-wave PAW code, using revPBE, a GGA functional, with spin. DFT starts from a learned potential's guess (PET-MAD or PET-OMat) where that lies near the starting structure, and from the starting structure too where the guess goes far. A few collinear magnetic orders are tried wherever a moment survives, and the relaxation keeps the starting symmetry unless such an order lowers it. All this is at 0 K, for perfectly ordered crystals, without zero-point energy, spin–orbit coupling, a Hubbard U or long-range dispersion forces.", "caveats": ["The ground state's runs didn't search the filling of the open d or f shell, so a state of lower energy, perhaps with a gap, may have been missed."]}, "values": {"volume_Å3_per_atom": 13.75, "density_g_per_cm3": 4.12, "formation_energy_eV_per_atom": -2.505, "band_gap_eV": 0.0, "magnetic_order": "ferromagnetic", "net_spin_moment_μB_per_formula_unit": 1.0, "largest_atomic_spin_moment_μB": 0.75}, "structure": {"origin_choice": 2, "cell": {"a": 7.234, "c": 6.305}, "sites": [["Y", "4a", 0, 0.75, 0.125], ["Cr", "4b", 0, 0.25, 0.375], ["O", "16h", 0, 0.0679, 0.2017]], "relaxed_in": "revPBE", "starting_structure": "a measured one from the Crystallography Open Database", "before_relaxation": {"space_group": "I4_1/amd", "origin_choice": 2, "cell": {"a": 7.112, "c": 6.251}, "sites": [["Y", "4a", 0, 0.75, 0.125], ["Cr", "4b", 0, 0.25, 0.375], ["O", "16h", 0, 0.068, 0.207]]}}, "measured": ["Measured at an unlisted temperature: a = 7.112 Å and c = 6.251 Å (Comptes Rendus Hebdomadaires des Seances de l'Academie des Sciences 259, 411, 1964; COD 1008143). The relaxed volume is 4.3% larger. In the measured cell, the relaxed fractional coordinates put every atom within 0.04 Å of its measured place."], "notes_on_the_results": {"notes": ["Relaxed YCrO₄: space group I4_1/amd, 12 atoms in the primitive cell, 13.75 Å³ per atom, 4.12 g/cm³", "Neighbours: Y has 8 O (4 at 2.35 and 4 at 2.45 Å) [distorted YO₈ triangular dodecahedron]. Cr has 4 O at 1.71 Å [CrO₄ tetrahedron, angles 101 to 114°]. O has 1 Cr at 1.71 Å and 2 Y at 2.35 and 2.45 Å. The shortest Y–Cr distance is 3.15 Å, Y–Y 3.95 Å and Cr–Cr 3.95 Å.", "Formation energy: −2.505 eV per atom, from hcp Y (space group P6_3/mmc), antiferromagnetic bcc Cr (space group Im-3m) and O₂ molecules.", "Magnetism: ferromagnetic, with a net moment of 1.00 μB per formula unit (μ₀M = 0.141 T). The moments within atomic spheres, whose radii are about 0.4 of each atom's shortest bond and so grow with it, are Cr 0.75 μB.", "This is the lowest state found from 18 collinear starts. On the structure relaxed from parallel spins, rougher runs with fewer k-points give the states these energies in meV per Cr, by the share of Cr–Cr pairs that are opposed: parallel, 0; 1/4 at 3.95 Å, 1/4 at 5.95 Å and half at 6.01 Å, +11.8; 1/4 at 3.95 Å, 3/4 at 5.95 Å and half at 6.01 Å, +14.9; 3/8 at 3.95 Å, 7/8 at 5.95 Å and 3/4 at 6.01 Å, +16.6; all at 3.95 Å, all at 5.95 Å and none at 6.01 Å, +35. With each relaxed and with the full k-points, the best other state of short period lies 13.2 meV per Cr higher. An order that turns over less often, as with two layers up and two down, or unevenly, as with one spin in four, lies closer to parallel spins, at +10.6 meV per Cr with the full k-points, but isn't counted as the best other state. The list leaves out further states, from +17.0 up.", "The Cr ions lie on a symmetry axis with their d level partly filled. Uniform strains that split it led to no clearly lower state, but no run started from a Jahn–Teller distortion that alternates from ion to ion. So revPBE could have missed a gap that needs such a distortion, or an order of the orbitals or charges.", "Band gap (revPBE): none, so it is a metal. The density of states at the Fermi level, averaged over about 0.1 eV, is 0.76 per eV per atom. Its spin polarisation is 100%, in favour of the majority spin. It is a half-metal: the minority spin has a gap of 2.70 eV, with the Fermi level 2.43 eV above the gap's lower edge."]}, "run_times": {"this_calculation": ["revPBE single point, 20 runs: from 4 s (12 atoms, 4×4×4 k-mesh, spin-polarised) to 16 s (24 atoms, 48 k-points, spin-polarised, light settings) on 4 vCPUs (AMD EPYC), summing to 2.4 min.", "revPBE single point, 9 runs (spin-polarised): from 6 s (24 atoms, 64 k-points, light settings) to 85 s (48 atoms, 128 k-points) on 16 vCPUs, summing to 4.2 min.", "revPBE relaxation, 3 runs (spin-polarised): from 7 s (12 atoms, 256 k-points, 6 steps) to 24 s (24 atoms, 256 k-points, 5 steps) on 16 vCPUs, summing to 54 s.", "revPBE single point with band energies (12 atoms, 8×8×8 k-mesh, bands at 146 k-points, spin-polarised): 15 s on 16 vCPUs (Intel Xeon).", "revPBE single point with band energies (12 atoms, 8×8×8 k-mesh, bands at 9 k-points, spin-polarised): 10 s on 4 vCPUs (AMD EPYC).", "Together these used 95 vCPU-minutes."]}}